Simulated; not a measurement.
{"formula": "NaTe3", "space_group": "P-3c1", "property": "orbital make-up of the electronic states", "method": {"name": "r²SCAN+rVV10, with Löwdin's projections of the states", "program": "our DFT code", "known_error": "In our tests on 61 crystals, our DFT code and VASP agreed within 0.05 eV on a centre and 1 point on a share nine times in ten, but another choice of orbitals often changes a share by 10 to 60% of itself, and typically moves a centre by 0.1 eV, or by 0.3 for an early metal's d and 0.7 for a metal's p."}, "notes": ["Our DFT code projects the states on free atoms' orbitals, made orthogonal by Löwdin's method, and our own script averages over energy, so counts and shares are approximate.", "A shell's centre is the mean energy of the middle 80% of its filled states, over all its element's atoms, and its marks are the means around their 10% and 90% points. Its count includes its share of the bonds, so a formally empty shell has one too.", "Energies are from the valence-band top, and states are counted down to −17 eV. A shell may have gaps between its marks, so its centre is a mean and needn't be a level. Weight in a distant band can pull a mark far out, and the centre too.", "The shares of the highest filled and the lowest empty state are means over any states that are degenerate with them. Those within 0.3 eV can differ, since a flatter band nearby can outweigh that state.", "The rest of the states lies in shells that aren't named, such as most elements' outer s, or in no orbital, as between the atoms. Most metals' empty p shells aren't projected on, so their neighbours' counts and shares take in part of that weight.", "These states are calculated without spin–orbit coupling, which would split Te 5p.", "The remaining notes are on the crystal's structure and ground state.", "Without spin–orbit coupling, a narrow gap in r²SCAN+rVV10 of a compound of Sb, Te, Hg or Tl can be too wide as well as too narrow."], "caution": "The crystal's structure or ground state is in some doubt; see the notes after the results.", "values": {"filled_shells": {"Te 5s": {"electrons_per_atom": 1.9, "centre_eV": -10.83, "lower_mark_eV": -12.6, "upper_mark_eV": -7.2}, "Te 5p": {"electrons_per_atom": 4.3, "centre_eV": -2.42, "lower_mark_eV": -5.2, "upper_mark_eV": -0.6}}, "shares_within_0.3_eV_of_the_valence_band_top_percent": {"Te 5p": 94, "Te 5s": 3, "the rest": 3}, "shares_within_0.3_eV_of_the_conduction_band_bottom_percent": {"Te 5p": 89, "Te 5s": 7, "the rest": 4}, "shares_of_the_highest_filled_state_percent": {"Te 5p": 96, "Te 5s": 2, "the rest": 2}, "shares_of_the_lowest_empty_state_percent": {"Te 5p": 87, "Te 5s": 9, "the rest": 4}}, "structure": {"cell": {"a": 8.992, "c": 21.925}, "sites": [["Na", "4c", 0, 0, 0.1237], ["Na", "4d", "1/3", "2/3", 0.0408], ["Na", "4d", "1/3", "2/3", 0.2922], ["Te", "12g", 0.0071, 0.4819, 0.3779], ["Te", "12g", 0.1345, 0.3364, 0.2069], ["Te", "12g", 0.16, 0.3299, 0.4593]], "relaxed_in": "r²SCAN+rVV10", "starting_structure": "a calculated one from the Materials Project"}, "ground_state": {"method": "r²SCAN+rVV10", "program": "our DFT code", "energy_above_hull_meV_per_atom": 6, "magnetic_order": "none"}, "notes_on_the_results": {"notes": ["The remaining notes are on the crystal's structure and ground state.", "The crystal lies 6 meV per atom above another structure of this formula, one from the Materials Project in space group P-3c1, which starts out like this one and relaxes to a lower minimum.", "The lower structure of this formula is probably the crystal itself, calculated on other k-points, so the energy above the hull may be only their error."]}, "run_times": {"this_property": ["Our DFT code, r²SCAN+rVV10 single point with density of states (48 atoms, 48 k-points, 147-point k-mesh for the density of states): 1.8 min on 16 vCPUs (AMD EPYC)."]}}